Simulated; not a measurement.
{"formula": "CdCN3H6Br3", "space_group": "C2/c", "property": "electric field gradients and quadrupole couplings", "method": {"name": "r²SCAN+rVV10", "program": "dft", "known_error": "In our tests on 74 crystals, 83 quadrupole couplings of various elements lay typically 10% from the measured ones, and within 25% four times in five, though small ones can be far off."}, "notes": ["The gradients are for atoms at rest. Vzz is the tensor's principal value of largest size. A coupling is the size of eQVzz/h, for the isotope's tabulated quadrupole moment Q (Stone, IAEA, INDC(NDS)-0833, 2021). A site's number counts its element's sites in the structure's order.", "Our tests had no ²H, and no ¹⁴N in a molecule. Where water or a CH₃, NH₃ or NH₄ group turns, a measured coupling is an average, and can be far smaller.", "The remaining notes are on the crystal's structure and ground state.", "The gap in r²SCAN+rVV10 is typically 20 to 30% too narrow, by our tests."], "caution": "Some of these results are doubtful; see the notes after them.", "structure": {"cell": {"a": 7.485, "b": 16.023, "c": 7.387, "beta": 109.73}, "sites": [["Cd", "4e", 0, 0.0493, 0.25], ["C", "4e", 0, 0.6855, 0.25], ["N", "4e", 0, 0.7685, 0.25], ["N", "8f", 0.0191, 0.3561, 0.9109], ["H", "8f", 0.0074, 0.1997, 0.8701], ["H", "8f", 0.0243, 0.3254, 0.0321], ["H", "8f", 0.0347, 0.4187, 0.9151], ["Br", "4e", 0, 0.2108, 0.25], ["Br", "8f", 0.2376, 0.0449, 0.6461]], "relaxed_in": "r²SCAN+rVV10", "starting_structure": "a calculated one from the Materials Project"}, "values": {"sites": {"Cd": {"Vzz_1e21_V_per_m2": -5.78, "asymmetry": 0.98}, "C": {"Vzz_1e21_V_per_m2": 2.64, "asymmetry": 0.02}, "N1": {"Vzz_1e21_V_per_m2": -9.12, "asymmetry": 0.25, "isotope": "14N", "quadrupole_coupling_size_MHz": 4.51, "highest_NQR_line_MHz": 3.66}, "N2": {"Vzz_1e21_V_per_m2": -8.8, "asymmetry": 0.28, "isotope": "14N", "quadrupole_coupling_size_MHz": 4.35, "highest_NQR_line_MHz": 3.56}, "H1": {"Vzz_1e21_V_per_m2": 3.63, "asymmetry": 0.19, "isotope": "2H", "quadrupole_coupling_size_MHz": 0.251, "highest_NQR_line_MHz": 0.2}, "H2": {"Vzz_1e21_V_per_m2": 3.52, "asymmetry": 0.2, "isotope": "2H", "quadrupole_coupling_size_MHz": 0.243, "highest_NQR_line_MHz": 0.194}, "H3": {"Vzz_1e21_V_per_m2": 3.65, "asymmetry": 0.19, "isotope": "2H", "quadrupole_coupling_size_MHz": 0.252, "highest_NQR_line_MHz": 0.201}, "Br1": {"Vzz_1e21_V_per_m2": 24.7, "asymmetry": 0.48, "Vzz_axis": "along b (towards a neighbouring Cd)", "isotope": "79Br", "quadrupole_coupling_size_MHz": 184, "highest_NQR_line_MHz": 95.6}, "Br2": {"Vzz_1e21_V_per_m2": 14.8, "asymmetry": 0.88, "Vzz_axis": "towards a neighbouring Cd", "isotope": "79Br", "quadrupole_coupling_size_MHz": 111, "highest_NQR_line_MHz": 62.2}}}, "ground_state": {"method": "r²SCAN+rVV10", "program": "dft", "energy_above_hull_meV_per_atom": 20, "magnetic_order": "none"}, "notes_on_the_results": {"notes": ["By Löwdin's projections, Br1's p orbital along the axis of Vzz holds 1.77 electrons, and the two across it 1.95 each on average; Br2's p orbital along the axis of Vzz holds 1.82 electrons, and the two across it 1.92 each on average. These counts move charge from anions to cations, so they compare only between sites with like neighbours, and to about 0.03 electron. In our tests an imbalance of under 0.2 electron followed the gradient poorly.", "Where the asymmetry is near 1, Vzz's sign and axis say little."]}, "run_times": {"this_property": ["r²SCAN+rVV10 single point with electric field gradients (28 atoms, 108 k-points): 15 s on 16 vCPUs (AMD EPYC).", "r²SCAN+rVV10 single point (28 atoms, 108 k-points): 21 s on 16 vCPUs (AMD EPYC).", "Together these used 9.6 vCPU-minutes."]}}